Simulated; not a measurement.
{"material": "amorphous Ti₀.₆Tb₀.₄O₁.₈ on GaN", "family": "amorphous insulators on GaN and silicon carbide", "design": {"channel": "GaN", "host": "Ti", "guest": "Tb", "share": 0.4, "nitrogen": 0}, "what": "one periodic stack of partly crystallised Ti₀.₆Tb₀.₄O₁.₈ and GaN(0001), with two interfaces", "formula": "Ga120Tb16Ti24H18N120O81", "method": "Quenched from the melt with the learned potential PET-MAD, and partly relaxed in r²SCAN (our DFT code) with the channel's inner planes held. The barriers use this stack's line-up, HSE06 edges for the channel, and dielectric-dependent PBE0 edges for the vibrating glass. The channel is two mirrored halves, whose backs are capped with hydrogen and face each other across a gap.", "check_against_measurements": {"summary": "Barriers for holes were compared with 18 photoemission values from three groups, mostly of simple oxides on GaN. A change of insulator within one group's values was 0.63 eV off, against 1.03 eV for predicting no change, but among the metal oxides alone it was hardly better than predicting no change. Barriers for electrons failed the same check (1.6 eV off, no better than no change), and oxynitrides, the interface's own dipole and the other properties are unchecked.", "properties": {"barrier for holes": {"bar": "missed, with an error in a change of 0.63 eV, where 0.5 was allowed and predicting no change gives 1.03", "least_change_taken_as_resolved": "0.65 eV"}}, "failed": {"barrier for electrons": "an error in a change of 1.63 eV, against a bar of 0.50 and 1.60 for predicting no change"}}, "known_limit": "Against 12 measured cases on GaN and SiC, ten of this method's conduction edges were within about 0.8 eV, as often high as low. MgO's was about 3 eV too low, and that of an oxide of Al and Ti 1.5 eV too high. So a change in the barrier for electrons between insulators was no better than predicting none. Where our DFT code holds a lanthanide's 4f shell in the core, it uses pslibrary's PAW files with an added f projector. That projector was set by agreement with VASP, so a repeat in VASP isn't wholly independent.", "caveats": ["The learned potential treated Tb as Y. DFT has Tb with its 4f shell in the core, so the edges leave out any 4f levels.", "By our own rule, a cell is partly crystallised if its cations' strongest Bragg peak is over half a perfect crystal's. Glassy ones have 0.15 to 0.4 of it, and some lie between.", "The hybrid's gaps of these glasses can miss those of real films by about 2 eV either way. Silica's is 9.9 eV against a measured 8.9 (Afanas'ev and Stesmans, 2000), and MgO's barriers on GaN are 2.3 eV for holes and 0.1 for electrons, against a measured 1.2 and 2.8 (Supardan and colleagues, 2019)."], "against_photoemission": "This very pair wasn't compared. In the check's TiO₂ on GaN, the insulator's conduction edge over the channel's valence edge is 0.53 eV above one group's measured value, and the barrier for holes is 0.34 eV above one group's measured value. This design may miss by another amount.", "quench_ps": 13.8, "partly_crystallised": true, "strongest_bragg_peak_of_the_cations": 0.515, "barriers_ev": {"electrons": 1.102, "holes": 0.89}, "r2scan_gap_at_one_k_point_ev": 2.328, "largest_force_left_ev_angstrom": 0.19, "structure_from_learned_potential": {"lattice_angstrom": [[9.567, 5.524, 0.0], [-9.567, 5.524, 0.0], [0.0, 0.0, 45.491]], "sites_fractional": [["Ga", 0.0007, 0.5004, 0.6137], ["Ga", 0.166, 0.831, 0.6161], ["Ga", 0.0065, 0.0022, 0.6157], ["Ga", 0.169, 0.3338, 0.6166], ["Ga", 0.3333, 0.6655, 0.6178], ["Ga", 0.3372, 0.1734, 0.6171], ["Ga", 0.5026, 0.5025, 0.6175], ["Ga", 0.6683, 0.8347, 0.6163], ["Ga", 0.4968, 0.0034, 0.6214], ["Ga", 0.6682, 0.3354, 0.6139], ["Ga", 0.8365, 0.6692, 0.6156], ["Ga", 0.8266, 0.1605, 0.6166], ["N", 0.1702, 0.6665, 0.6016], ["N", 0.3317, 0.0024, 0.6039], ["N", 0.1704, 0.1698, 0.6018], ["N", 0.3359, 0.5017, 0.6032], ["N", 0.4994, 0.8369, 0.6051], ["N", 0.5018, 0.3378, 0.6019], ["N", 0.6677, 0.6675, 0.6023], ["N", 0.8371, 0.9988, 0.6023], ["N", 0.6613, 0.1641, 0.6027], ["N", 0.8351, 0.5029, 0.6011], ["N", 0.0019, 0.8342, 0.6019], ["N", 0.9977, 0.3287, 0.6035], ["Ga", 0.1678, 0.6672, 0.5592], ["Ga", 0.3337, 0.0008, 0.5605], ["Ga", 0.1676, 0.1671, 0.5595], ["Ga", 0.334, 0.5004, 0.5601], ["Ga", 0.4996, 0.8344, 0.5609], ["Ga", 0.4997, 0.334, 0.5594], ["Ga", 0.6666, 0.6664, 0.5597], ["Ga", 0.834, 0.9995, 0.5596], ["Ga", 0.665, 0.1651, 0.5599], ["Ga", 0.8335, 0.5007, 0.5588], ["Ga", 0.0005, 0.8335, 0.5594], ["Ga", 0.9996, 0.3318, 0.5599], ["N", 0.0, 0.5, 0.5456], ["N", 0.1667, 0.8333, 0.5456], ["N", 0.0, 0.0, 0.5456], ["N", 0.1667, 0.3333, 0.5456], ["N", 0.3333, 0.6667, 0.5456], ["N", 0.3333, 0.1667, 0.5456], ["N", 0.5, 0.5, 0.5456], ["N", 0.6667, 0.8333, 0.5456], ["N", 0.5, 0.0, 0.5456], ["N", 0.6667, 0.3333, 0.5456], ["N", 0.8333, 0.6667, 0.5456], ["N", 0.8333, 0.1667, 0.5456], ["Ga", 0.0, 0.5, 0.5026], ["Ga", 0.1667, 0.8333, 0.5026], ["Ga", 0.0, 0.0, 0.5026], ["Ga", 0.1667, 0.3333, 0.5026], ["Ga", 0.3333, 0.6667, 0.5026], ["Ga", 0.3333, 0.1667, 0.5026], ["Ga", 0.5, 0.5, 0.5026], ["Ga", 0.6667, 0.8333, 0.5026], ["Ga", 0.5, 0.0, 0.5026], ["Ga", 0.6667, 0.3333, 0.5026], ["Ga", 0.8333, 0.6667, 0.5026], ["Ga", 0.8333, 0.1667, 0.5026], ["N", 0.1667, 0.6667, 0.4885], ["N", 0.3333, 1.0, 0.4885], ["N", 0.1667, 0.1667, 0.4885], ["N", 0.3333, 0.5, 0.4885], ["N", 0.5, 0.8333, 0.4885], ["N", 0.5, 0.3333, 0.4885], ["N", 0.6667, 0.6667, 0.4885], ["N", 0.8333, 1.0, 0.4885], ["N", 0.6667, 0.1667, 0.4885], ["N", 0.8333, 0.5, 0.4885], ["N", 0.0, 0.8333, 0.4885], ["N", 1.0, 0.3333, 0.4885], ["Ga", 0.1667, 0.6667, 0.4455], ["Ga", 0.3333, 1.0, 0.4455], ["Ga", 0.1667, 0.1667, 0.4455], ["Ga", 0.3333, 0.5, 0.4455], ["Ga", 0.5, 0.8333, 0.4455], ["Ga", 0.5, 0.3333, 0.4455], ["Ga", 0.6667, 0.6667, 0.4455], ["Ga", 0.8333, 1.0, 0.4455], ["Ga", 0.6667, 0.1667, 0.4455], ["Ga", 0.8333, 0.5, 0.4455], ["Ga", 0.0, 0.8333, 0.4455], ["Ga", 1.0, 0.3333, 0.4455], ["N", 0.0, 0.5, 0.4314], ["N", 0.1667, 0.8333, 0.4314], ["N", 0.0, 0.0, 0.4314], ["N", 0.1667, 0.3333, 0.4314], ["N", 0.3333, 0.6667, 0.4314], ["N", 0.3333, 0.1667, 0.4314], ["N", 0.5, 0.5, 0.4314], ["N", 0.6667, 0.8333, 0.4314], ["N", 0.5, 0.0, 0.4314], ["N", 0.6667, 0.3333, 0.4314], ["N", 0.8333, 0.6667, 0.4314], ["N", 0.8333, 0.1667, 0.4314], ["Ga", 0.0, 0.5, 0.3884], ["Ga", 0.1667, 0.8333, 0.3884], ["Ga", 0.0, 0.0, 0.3884], ["Ga", 0.1667, 0.3333, 0.3884], ["Ga", 0.3333, 0.6667, 0.3884], ["Ga", 0.3333, 0.1667, 0.3884], ["Ga", 0.5, 0.5, 0.3884], ["Ga", 0.6667, 0.8333, 0.3884], ["Ga", 0.5, 0.0, 0.3884], ["Ga", 0.6667, 0.3333, 0.3884], ["Ga", 0.8333, 0.6667, 0.3884], ["Ga", 0.8333, 0.1667, 0.3884], ["N", 0.1667, 0.6667, 0.3743], ["N", 0.3333, 1.0, 0.3743], ["N", 0.1667, 0.1667, 0.3743], ["N", 0.3333, 0.5, 0.3743], ["N", 0.5, 0.8333, 0.3743], ["N", 0.5, 0.3333, 0.3743], ["N", 0.6667, 0.6667, 0.3743], ["N", 0.8333, 1.0, 0.3743], ["N", 0.6667, 0.1667, 0.3743], ["N", 0.8333, 0.5, 0.3743], ["N", 0.0, 0.8333, 0.3743], ["N", 1.0, 0.3333, 0.3743], ["H", 0.3333, 1.0, 0.3519], ["H", 0.1667, 0.1667, 0.3519], ["H", 0.3333, 0.5, 0.3519], ["H", 0.5, 0.8333, 0.3519], ["H", 0.6667, 0.6667, 0.3519], ["H", 0.6667, 0.1667, 0.3519], ["H", 0.8333, 0.5, 0.3519], ["H", 0.0, 0.8333, 0.3519], ["H", 1.0, 0.3333, 0.3519], ["Ga", 0.0049, 0.5007, 0.9996], ["Ga", 0.1678, 0.8308, 0.0013], ["Ga", 0.0011, 0.9983, 0.0016], ["Ga", 0.1697, 0.3312, 0.0023], ["Ga", 0.3332, 0.6637, 0.9981], ["Ga", 0.3308, 0.1618, 0.002], ["Ga", 0.5045, 0.5034, 0.9987], ["Ga", 0.6683, 0.8332, 0.0003], ["Ga", 0.5022, 0.9998, 0.9974], ["Ga", 0.6697, 0.3397, 0.9979], ["Ga", 0.8381, 0.6704, 0.9985], ["Ga", 0.8352, 0.1685, 0.0025], ["N", 0.1697, 0.6656, 0.014], ["N", 0.3375, 0.9978, 0.0141], ["N", 0.1658, 0.1644, 0.0156], ["N", 0.3375, 0.5006, 0.0141], ["N", 0.4997, 0.8321, 0.0128], ["N", 0.5003, 0.3332, 0.0129], ["N", 0.6698, 0.6679, 0.0138], ["N", 0.834, 0.9999, 0.0145], ["N", 0.666, 0.17, 0.0131], ["N", 0.838, 0.5029, 0.0131], ["N", 0.0018, 0.8318, 0.0151], ["N", 0.0027, 0.3335, 0.0148], ["Ga", 0.1673, 0.6662, 0.0569], ["Ga", 0.3345, 0.9994, 0.057], ["Ga", 0.1664, 0.1663, 0.0579], ["Ga", 0.3348, 0.501, 0.0569], ["Ga", 0.4995, 0.8331, 0.0562], ["Ga", 0.5007, 0.3341, 0.0565], ["Ga", 0.6673, 0.6667, 0.0567], ["Ga", 0.8334, 0.9995, 0.0574], ["Ga", 0.6654, 0.1672, 0.0564], ["Ga", 0.8341, 0.5007, 0.0563], ["Ga", 0.9999, 0.8324, 0.0574], ["Ga", 0.0005, 0.3338, 0.0575], ["N", 0.0, 0.5, 0.0712], ["N", 0.1667, 0.8333, 0.0712], ["N", 0.0, 0.0, 0.0712], ["N", 0.1667, 0.3333, 0.0712], ["N", 0.3333, 0.6667, 0.0712], ["N", 0.3333, 0.1667, 0.0712], ["N", 0.5, 0.5, 0.0712], ["N", 0.6667, 0.8333, 0.0712], ["N", 0.5, 0.0, 0.0712], ["N", 0.6667, 0.3333, 0.0712], ["N", 0.8333, 0.6667, 0.0712], ["N", 0.8333, 0.1667, 0.0712], ["Ga", 0.0, 0.5, 0.1142], ["Ga", 0.1667, 0.8333, 0.1142], ["Ga", 0.0, 0.0, 0.1142], ["Ga", 0.1667, 0.3333, 0.1142], ["Ga", 0.3333, 0.6667, 0.1142], ["Ga", 0.3333, 0.1667, 0.1142], ["Ga", 0.5, 0.5, 0.1142], ["Ga", 0.6667, 0.8333, 0.1142], ["Ga", 0.5, 0.0, 0.1142], ["Ga", 0.6667, 0.3333, 0.1142], ["Ga", 0.8333, 0.6667, 0.1142], ["Ga", 0.8333, 0.1667, 0.1142], ["N", 0.1667, 0.6667, 0.1283], ["N", 0.3333, 1.0, 0.1283], ["N", 0.1667, 0.1667, 0.1283], ["N", 0.3333, 0.5, 0.1283], ["N", 0.5, 0.8333, 0.1283], ["N", 0.5, 0.3333, 0.1283], ["N", 0.6667, 0.6667, 0.1283], ["N", 0.8333, 1.0, 0.1283], ["N", 0.6667, 0.1667, 0.1283], ["N", 0.8333, 0.5, 0.1283], ["N", 0.0, 0.8333, 0.1283], ["N", 1.0, 0.3333, 0.1283], ["Ga", 0.1667, 0.6667, 0.1713], ["Ga", 0.3333, 1.0, 0.1713], ["Ga", 0.1667, 0.1667, 0.1713], ["Ga", 0.3333, 0.5, 0.1713], ["Ga", 0.5, 0.8333, 0.1713], ["Ga", 0.5, 0.3333, 0.1713], ["Ga", 0.6667, 0.6667, 0.1713], ["Ga", 0.8333, 1.0, 0.1713], ["Ga", 0.6667, 0.1667, 0.1713], ["Ga", 0.8333, 0.5, 0.1713], ["Ga", 0.0, 0.8333, 0.1713], ["Ga", 1.0, 0.3333, 0.1713], ["N", 0.0, 0.5, 0.1853], ["N", 0.1667, 0.8333, 0.1853], ["N", 0.0, 0.0, 0.1853], ["N", 0.1667, 0.3333, 0.1853], ["N", 0.3333, 0.6667, 0.1853], ["N", 0.3333, 0.1667, 0.1853], ["N", 0.5, 0.5, 0.1853], ["N", 0.6667, 0.8333, 0.1853], ["N", 0.5, 0.0, 0.1853], ["N", 0.6667, 0.3333, 0.1853], ["N", 0.8333, 0.6667, 0.1853], ["N", 0.8333, 0.1667, 0.1853], ["Ga", 0.0, 0.5, 0.2284], ["Ga", 0.1667, 0.8333, 0.2284], ["Ga", 0.0, 0.0, 0.2284], ["Ga", 0.1667, 0.3333, 0.2284], ["Ga", 0.3333, 0.6667, 0.2284], ["Ga", 0.3333, 0.1667, 0.2284], ["Ga", 0.5, 0.5, 0.2284], ["Ga", 0.6667, 0.8333, 0.2284], ["Ga", 0.5, 0.0, 0.2284], ["Ga", 0.6667, 0.3333, 0.2284], ["Ga", 0.8333, 0.6667, 0.2284], ["Ga", 0.8333, 0.1667, 0.2284], ["N", 0.1667, 0.6667, 0.2424], ["N", 0.3333, 1.0, 0.2424], ["N", 0.1667, 0.1667, 0.2424], ["N", 0.3333, 0.5, 0.2424], ["N", 0.5, 0.8333, 0.2424], ["N", 0.5, 0.3333, 0.2424], ["N", 0.6667, 0.6667, 0.2424], ["N", 0.8333, 1.0, 0.2424], ["N", 0.6667, 0.1667, 0.2424], ["N", 0.8333, 0.5, 0.2424], ["N", 0.0, 0.8333, 0.2424], ["N", 1.0, 0.3333, 0.2424], ["H", 0.3333, 1.0, 0.2649], ["H", 0.1667, 0.1667, 0.2649], ["H", 0.3333, 0.5, 0.2649], ["H", 0.5, 0.8333, 0.2649], ["H", 0.6667, 0.6667, 0.2649], ["H", 0.6667, 0.1667, 0.2649], ["H", 0.8333, 0.5, 0.2649], ["H", 0.0, 0.8333, 0.2649], ["H", 1.0, 0.3333, 0.2649], ["Ti", 0.69, 0.6726, 0.678], ["O", 0.2131, 0.3823, 0.7842], ["O", 0.1634, 0.8341, 0.9605], ["O", 0.3313, 0.2504, 0.8318], ["Ti", 0.1604, 0.6505, 0.6773], ["O", 0.629, 0.8315, 0.771], ["O", 0.6286, 0.3139, 0.8226], ["O", 0.3162, 0.0301, 0.9131], ["O", 0.8244, 0.9929, 0.9145], ["O", 0.1592, 0.0555, 0.779], ["O", 0.8251, 0.165, 0.9613], ["Tb", 0.6198, 0.4896, 0.7454], ["O", 0.914, 0.1809, 0.8074], ["O", 0.1215, 0.8448, 0.8503], ["Ti", 0.1619, 0.9694, 0.9415], ["O", 0.4609, 0.015, 0.8695], ["Tb", 0.0258, 0.8384, 0.6903], ["O", 0.3917, 0.5595, 0.8256], ["Ti", 0.1669, 0.1762, 0.6787], ["O", 0.6784, 0.8501, 0.9587], ["O", 0.0772, 0.6168, 0.7627], ["O", 0.6769, 0.3552, 0.6541], ["O", 0.0067, 0.7858, 0.7994], ["Tb", 0.2618, 0.0553, 0.8656], ["O", 0.7017, 0.5046, 0.6973], ["Tb", 0.3562, 0.3152, 0.9334], ["O", 0.7608, 0.0945, 0.6536], ["O", 0.3729, 0.0173, 0.8063], ["O", 0.9613, 0.4961, 0.8316], ["O", 0.6904, 0.3809, 0.9575], ["Ti", 0.5005, 0.3651, 0.8128], ["O", 0.0692, 0.8555, 0.7383], ["Tb", 0.3537, 0.4423, 0.8657], ["O", 0.832, 0.8515, 0.6991], ["Ti", 0.48, 0.0195, 0.9111], ["Ti", 0.5214, 0.3326, 0.6821], ["O", 0.5246, 0.9979, 0.9566], ["O", 0.0505, 0.0153, 0.6556], ["O", 0.9784, 0.6128, 0.7035], ["Ti", 0.9471, 0.3224, 0.835], ["O", 0.1384, 0.7844, 0.6555], ["O", 0.1876, 0.2904, 0.7131], ["O", 0.2338, 0.2162, 0.8929], ["Tb", 0.1465, 0.6979, 0.8193], ["O", 0.2825, 0.7144, 0.8568], ["O", 0.4427, 0.9982, 0.6603], ["Ti", 0.457, 0.8112, 0.8657], ["O", 0.0522, 0.0385, 0.8496], ["O", 0.6742, 0.0891, 0.7814], ["O", 0.6752, 0.8176, 0.657], ["Ti", 0.9568, 0.4933, 0.7386], ["O", 0.5863, 0.8912, 0.8347], ["Tb", 0.8455, 0.3479, 0.93], ["O", 0.54, 0.4166, 0.906], ["O", 0.8398, 0.8962, 0.8114], ["Ti", 0.8588, 0.8475, 0.9326], ["O", 0.0209, 0.9078, 0.9109], ["Ti", 0.7819, 0.9991, 0.788], ["Ti", 0.3765, 0.0085, 0.696], ["Tb", 0.3531, 0.5133, 0.6996], ["O", 0.7949, 0.2395, 0.8561], ["O", 0.2751, 0.8037, 0.7023], ["O", 0.8415, 0.6776, 0.6567], ["O", 0.7932, 0.7232, 0.7534], ["Ti", 0.1682, 0.4598, 0.9397], ["O", 0.5678, 0.484, 0.8455], ["Ti", 0.9823, 0.875, 0.7671], ["O", 0.9919, 0.5039, 0.6541], ["O", 0.3671, 0.6038, 0.7436], ["O", 0.2999, 0.6349, 0.6586], ["O", 0.3195, 0.6323, 0.9579], ["Tb", 0.59, 0.095, 0.8259], ["O", 0.9651, 0.1363, 0.6909], ["Tb", 0.1226, 0.1932, 0.809], ["O", 0.5198, 0.511, 0.9578], ["Ti", 0.7025, 0.0198, 0.94], ["O", 0.8189, 0.6982, 0.8495], ["O", 0.7753, 0.4187, 0.7504], ["O", 0.4463, 0.3795, 0.7115], ["O", 0.8472, 0.3304, 0.6998], ["O", 0.311, 0.4832, 0.9125], ["Tb", 0.763, 0.4767, 0.8572], ["O", 0.5903, 0.6633, 0.7133], ["Tb", 0.6271, 0.7029, 0.8292], ["O", 0.5256, 0.5251, 0.6589], ["Tb", 0.3023, 0.7585, 0.749], ["O", 0.831, 0.6859, 0.9581], ["O", 0.1845, 0.3311, 0.9612], ["Ti", 0.3411, 0.0814, 0.7731], ["O", 0.7135, 0.6958, 0.9137], ["Ti", 0.7156, 0.8219, 0.7378], ["O", 0.5364, 0.1945, 0.7035], ["O", 0.5098, 0.6789, 0.875], ["Tb", 0.5042, 0.6754, 0.9266], ["Tb", 0.0163, 0.1528, 0.8886], ["O", 0.5403, 0.5266, 0.7878], ["O", 0.1327, 0.4994, 0.706], ["Ti", 0.8365, 0.4615, 0.6785], ["Ti", 0.9692, 0.8502, 0.8353], ["O", 0.6882, 0.987, 0.7151], ["O", 0.0037, 0.9771, 0.9614], ["O", 0.0283, 0.3406, 0.9124], ["O", 0.4925, 0.861, 0.9086], ["O", 0.4003, 0.0011, 0.743], ["Ti", 0.7818, 0.9936, 0.682], ["O", 0.0999, 0.3187, 0.8512], ["O", 0.1877, 0.3244, 0.6569], ["O", 0.8861, 0.9921, 0.7567], ["O", 0.9484, 0.3095, 0.7462], ["O", 0.3634, 0.2292, 0.657], ["Ti", 0.6905, 0.5224, 0.9302], ["Ti", 0.3545, 0.5513, 0.7858], ["O", 0.4699, 0.2667, 0.7726], ["O", 0.0247, 0.4821, 0.9595], ["O", 0.2319, 0.0442, 0.6958], ["O", 0.8108, 0.496, 0.9049], ["Ti", 0.0268, 0.3031, 0.7123], ["Tb", 0.6849, 0.1815, 0.738], ["O", 0.2933, 0.1349, 0.9622], ["O", 0.309, 0.6941, 0.7929], ["O", 0.6701, 0.1413, 0.9133]]}, "structure_after_r2scan": {"lattice_angstrom": [[9.567, 5.524, 0.0], [-9.567, 5.524, 0.0], [0.0, 0.0, 45.491]], "sites_fractional": [["Ga", 0.9966, 0.4996, 0.6142], ["Ga", 0.1619, 0.8304, 0.6166], ["Ga", 0.0021, 0.0011, 0.6161], ["Ga", 0.165, 0.3323, 0.6171], ["Ga", 0.3291, 0.6644, 0.6182], ["Ga", 0.333, 0.1725, 0.6173], ["Ga", 0.4994, 0.5017, 0.6177], ["Ga", 0.6644, 0.8329, 0.6166], ["Ga", 0.4919, 0.002, 0.6206], ["Ga", 0.6642, 0.3348, 0.6145], ["Ga", 0.8324, 0.6681, 0.6166], ["Ga", 0.8234, 0.1595, 0.6168], ["N", 0.1665, 0.6659, 0.602], ["N", 0.3274, 0.0016, 0.6037], ["N", 0.1667, 0.1686, 0.6021], ["N", 0.3323, 0.5007, 0.6036], ["N", 0.4958, 0.8355, 0.6052], ["N", 0.4981, 0.3367, 0.6022], ["N", 0.6645, 0.6663, 0.6026], ["N", 0.8328, 0.9975, 0.6025], ["N", 0.6585, 0.164, 0.603], ["N", 0.8313, 0.5021, 0.6015], ["N", 0.9978, 0.8328, 0.6023], ["N", 0.9946, 0.3286, 0.6037], ["Ga", 0.1674, 0.6672, 0.5595], ["Ga", 0.3329, 0.0006, 0.5605], ["Ga", 0.1671, 0.1669, 0.5596], ["Ga", 0.3335, 0.5003, 0.5603], ["Ga", 0.4991, 0.8341, 0.5609], ["Ga", 0.4992, 0.3339, 0.5596], ["Ga", 0.6664, 0.6663, 0.5598], ["Ga", 0.8336, 0.9994, 0.5597], ["Ga", 0.6649, 0.1655, 0.56], ["Ga", 0.8329, 0.5008, 0.5591], ["Ga", 0.9998, 0.8332, 0.5596], ["Ga", 0.9994, 0.332, 0.56], ["N", 0.0, 0.5, 0.5456], ["N", 0.1667, 0.8333, 0.5456], ["N", 0.0, 0.0, 0.5456], ["N", 0.1667, 0.3333, 0.5456], ["N", 0.3333, 0.6667, 0.5456], ["N", 0.3333, 0.1667, 0.5456], ["N", 0.5, 0.5, 0.5456], ["N", 0.6667, 0.8333, 0.5456], ["N", 0.5, 0.0, 0.5456], ["N", 0.6667, 0.3333, 0.5456], ["N", 0.8333, 0.6667, 0.5456], ["N", 0.8333, 0.1667, 0.5456], ["Ga", 0.0, 0.5, 0.5026], ["Ga", 0.1667, 0.8333, 0.5026], ["Ga", 0.0, 0.0, 0.5026], ["Ga", 0.1667, 0.3333, 0.5026], ["Ga", 0.3333, 0.6667, 0.5026], ["Ga", 0.3333, 0.1667, 0.5026], ["Ga", 0.5, 0.5, 0.5026], ["Ga", 0.6667, 0.8333, 0.5026], ["Ga", 0.5, 0.0, 0.5026], ["Ga", 0.6667, 0.3333, 0.5026], ["Ga", 0.8333, 0.6667, 0.5026], ["Ga", 0.8333, 0.1667, 0.5026], ["N", 0.1667, 0.6667, 0.4885], ["N", 0.3333, 1.0, 0.4885], ["N", 0.1667, 0.1667, 0.4885], ["N", 0.3333, 0.5, 0.4885], ["N", 0.5, 0.8333, 0.4885], ["N", 0.5, 0.3333, 0.4885], ["N", 0.6667, 0.6667, 0.4885], ["N", 0.8333, 1.0, 0.4885], ["N", 0.6667, 0.1667, 0.4885], ["N", 0.8333, 0.5, 0.4885], ["N", 0.0, 0.8333, 0.4885], ["N", 1.0, 0.3333, 0.4885], ["Ga", 0.1667, 0.6667, 0.4455], ["Ga", 0.3333, 1.0, 0.4455], ["Ga", 0.1667, 0.1667, 0.4455], ["Ga", 0.3333, 0.5, 0.4455], ["Ga", 0.5, 0.8333, 0.4455], ["Ga", 0.5, 0.3333, 0.4455], ["Ga", 0.6667, 0.6667, 0.4455], ["Ga", 0.8333, 1.0, 0.4455], ["Ga", 0.6667, 0.1667, 0.4455], ["Ga", 0.8333, 0.5, 0.4455], ["Ga", 0.0, 0.8333, 0.4455], ["Ga", 1.0, 0.3333, 0.4455], ["N", 0.0, 0.5, 0.4314], ["N", 0.1667, 0.8333, 0.4314], ["N", 0.0, 0.0, 0.4314], ["N", 0.1667, 0.3333, 0.4314], ["N", 0.3333, 0.6667, 0.4314], ["N", 0.3333, 0.1667, 0.4314], ["N", 0.5, 0.5, 0.4314], ["N", 0.6667, 0.8333, 0.4314], ["N", 0.5, 0.0, 0.4314], ["N", 0.6667, 0.3333, 0.4314], ["N", 0.8333, 0.6667, 0.4314], ["N", 0.8333, 0.1667, 0.4314], ["Ga", 0.0, 0.5, 0.3884], ["Ga", 0.1667, 0.8333, 0.3884], ["Ga", 0.0, 0.0, 0.3884], ["Ga", 0.1667, 0.3333, 0.3884], ["Ga", 0.3333, 0.6667, 0.3884], ["Ga", 0.3333, 0.1667, 0.3884], ["Ga", 0.5, 0.5, 0.3884], ["Ga", 0.6667, 0.8333, 0.3884], ["Ga", 0.5, 0.0, 0.3884], ["Ga", 0.6667, 0.3333, 0.3884], ["Ga", 0.8333, 0.6667, 0.3884], ["Ga", 0.8333, 0.1667, 0.3884], ["N", 0.1667, 0.6667, 0.3743], ["N", 0.3333, 1.0, 0.3743], ["N", 0.1667, 0.1667, 0.3743], ["N", 0.3333, 0.5, 0.3743], ["N", 0.5, 0.8333, 0.3743], ["N", 0.5, 0.3333, 0.3743], ["N", 0.6667, 0.6667, 0.3743], ["N", 0.8333, 1.0, 0.3743], ["N", 0.6667, 0.1667, 0.3743], ["N", 0.8333, 0.5, 0.3743], ["N", 0.0, 0.8333, 0.3743], ["N", 1.0, 0.3333, 0.3743], ["H", 0.3333, 1.0, 0.3519], ["H", 0.1667, 0.1667, 0.3519], ["H", 0.3333, 0.5, 0.3519], ["H", 0.5, 0.8333, 0.3519], ["H", 0.6667, 0.6667, 0.3519], ["H", 0.6667, 0.1667, 0.3519], ["H", 0.8333, 0.5, 0.3519], ["H", 0.0, 0.8333, 0.3519], ["H", 1.0, 0.3333, 0.3519], ["Ga", 0.0061, 0.5003, 0.999], ["Ga", 0.1684, 0.8323, 0.0003], ["Ga", 0.0022, 0.9991, 0.0015], ["Ga", 0.1718, 0.3315, 0.0016], ["Ga", 0.3347, 0.6638, 0.9979], ["Ga", 0.3319, 0.1634, 0.0011], ["Ga", 0.5047, 0.5025, 0.9977], ["Ga", 0.6684, 0.8326, 0.0005], ["Ga", 0.5019, 0.9988, 0.9984], ["Ga", 0.6727, 0.3399, 0.9986], ["Ga", 0.839, 0.6714, 0.9994], ["Ga", 0.836, 0.1688, 0.0026], ["N", 0.1708, 0.667, 0.0133], ["N", 0.3372, 0.9989, 0.0138], ["N", 0.1674, 0.165, 0.0154], ["N", 0.3388, 0.5005, 0.0139], ["N", 0.5002, 0.8314, 0.0133], ["N", 0.5018, 0.3337, 0.0126], ["N", 0.6693, 0.6668, 0.0138], ["N", 0.8347, 1.0, 0.0145], ["N", 0.6668, 0.1696, 0.0135], ["N", 0.8409, 0.5043, 0.0134], ["N", 0.0038, 0.8335, 0.0151], ["N", 0.0047, 0.3336, 0.0146], ["Ga", 0.1674, 0.6666, 0.0565], ["Ga", 0.3341, 0.9996, 0.0568], ["Ga", 0.1666, 0.1665, 0.0577], ["Ga", 0.335, 0.5009, 0.0566], ["Ga", 0.4994, 0.8328, 0.0564], ["Ga", 0.5006, 0.3341, 0.0562], ["Ga", 0.6667, 0.6663, 0.0567], ["Ga", 0.8334, 0.9996, 0.0574], ["Ga", 0.6656, 0.1672, 0.0567], ["Ga", 0.8348, 0.5009, 0.0564], ["Ga", 0.0002, 0.8327, 0.0573], ["Ga", 0.001, 0.334, 0.0573], ["N", 0.0, 0.5, 0.0712], ["N", 0.1667, 0.8333, 0.0712], ["N", 0.0, 0.0, 0.0712], ["N", 0.1667, 0.3333, 0.0712], ["N", 0.3333, 0.6667, 0.0712], ["N", 0.3333, 0.1667, 0.0712], ["N", 0.5, 0.5, 0.0712], ["N", 0.6667, 0.8333, 0.0712], ["N", 0.5, 0.0, 0.0712], ["N", 0.6667, 0.3333, 0.0712], ["N", 0.8333, 0.6667, 0.0712], ["N", 0.8333, 0.1667, 0.0712], ["Ga", 0.0, 0.5, 0.1142], ["Ga", 0.1667, 0.8333, 0.1142], ["Ga", 0.0, 0.0, 0.1142], ["Ga", 0.1667, 0.3333, 0.1142], ["Ga", 0.3333, 0.6667, 0.1142], ["Ga", 0.3333, 0.1667, 0.1142], ["Ga", 0.5, 0.5, 0.1142], ["Ga", 0.6667, 0.8333, 0.1142], ["Ga", 0.5, 0.0, 0.1142], ["Ga", 0.6667, 0.3333, 0.1142], ["Ga", 0.8333, 0.6667, 0.1142], ["Ga", 0.8333, 0.1667, 0.1142], ["N", 0.1667, 0.6667, 0.1283], ["N", 0.3333, 1.0, 0.1283], ["N", 0.1667, 0.1667, 0.1283], ["N", 0.3333, 0.5, 0.1283], ["N", 0.5, 0.8333, 0.1283], ["N", 0.5, 0.3333, 0.1283], ["N", 0.6667, 0.6667, 0.1283], ["N", 0.8333, 1.0, 0.1283], ["N", 0.6667, 0.1667, 0.1283], ["N", 0.8333, 0.5, 0.1283], ["N", 0.0, 0.8333, 0.1283], ["N", 1.0, 0.3333, 0.1283], ["Ga", 0.1667, 0.6667, 0.1713], ["Ga", 0.3333, 1.0, 0.1713], ["Ga", 0.1667, 0.1667, 0.1713], ["Ga", 0.3333, 0.5, 0.1713], ["Ga", 0.5, 0.8333, 0.1713], ["Ga", 0.5, 0.3333, 0.1713], ["Ga", 0.6667, 0.6667, 0.1713], ["Ga", 0.8333, 1.0, 0.1713], ["Ga", 0.6667, 0.1667, 0.1713], ["Ga", 0.8333, 0.5, 0.1713], ["Ga", 0.0, 0.8333, 0.1713], ["Ga", 1.0, 0.3333, 0.1713], ["N", 0.0, 0.5, 0.1853], ["N", 0.1667, 0.8333, 0.1853], ["N", 0.0, 0.0, 0.1853], ["N", 0.1667, 0.3333, 0.1853], ["N", 0.3333, 0.6667, 0.1853], ["N", 0.3333, 0.1667, 0.1853], ["N", 0.5, 0.5, 0.1853], ["N", 0.6667, 0.8333, 0.1853], ["N", 0.5, 0.0, 0.1853], ["N", 0.6667, 0.3333, 0.1853], ["N", 0.8333, 0.6667, 0.1853], ["N", 0.8333, 0.1667, 0.1853], ["Ga", 0.0, 0.5, 0.2284], ["Ga", 0.1667, 0.8333, 0.2284], ["Ga", 0.0, 0.0, 0.2284], ["Ga", 0.1667, 0.3333, 0.2284], ["Ga", 0.3333, 0.6667, 0.2284], ["Ga", 0.3333, 0.1667, 0.2284], ["Ga", 0.5, 0.5, 0.2284], ["Ga", 0.6667, 0.8333, 0.2284], ["Ga", 0.5, 0.0, 0.2284], ["Ga", 0.6667, 0.3333, 0.2284], ["Ga", 0.8333, 0.6667, 0.2284], ["Ga", 0.8333, 0.1667, 0.2284], ["N", 0.1667, 0.6667, 0.2424], ["N", 0.3333, 1.0, 0.2424], ["N", 0.1667, 0.1667, 0.2424], ["N", 0.3333, 0.5, 0.2424], ["N", 0.5, 0.8333, 0.2424], ["N", 0.5, 0.3333, 0.2424], ["N", 0.6667, 0.6667, 0.2424], ["N", 0.8333, 1.0, 0.2424], ["N", 0.6667, 0.1667, 0.2424], ["N", 0.8333, 0.5, 0.2424], ["N", 0.0, 0.8333, 0.2424], ["N", 1.0, 0.3333, 0.2424], ["H", 0.3333, 1.0, 0.2649], ["H", 0.1667, 0.1667, 0.2649], ["H", 0.3333, 0.5, 0.2649], ["H", 0.5, 0.8333, 0.2649], ["H", 0.6667, 0.6667, 0.2649], ["H", 0.6667, 0.1667, 0.2649], ["H", 0.8333, 0.5, 0.2649], ["H", 0.0, 0.8333, 0.2649], ["H", 1.0, 0.3333, 0.2649], ["Ti", 0.6778, 0.6663, 0.6798], ["O", 0.1281, 0.4136, 0.7989], ["O", 0.164, 0.843, 0.9596], ["O", 0.2969, 0.2701, 0.8282], ["Ti", 0.1518, 0.6499, 0.6772], ["O", 0.614, 0.8119, 0.7731], ["O", 0.5812, 0.2978, 0.8316], ["O", 0.3178, 0.0455, 0.9107], ["O", 0.8103, 0.9879, 0.9149], ["O", 0.138, 0.0646, 0.7788], ["O", 0.8206, 0.1654, 0.9617], ["Tb", 0.6128, 0.4884, 0.7487], ["O", 0.8568, 0.1643, 0.8133], ["O", 0.1198, 0.8528, 0.8512], ["Ti", 0.1626, 0.9788, 0.9405], ["O", 0.4484, 0.0024, 0.867], ["Tb", 0.0143, 0.8349, 0.692], ["O", 0.4032, 0.5518, 0.8131], ["Ti", 0.1518, 0.1706, 0.6795], ["O", 0.6776, 0.8492, 0.9592], ["O", 0.0405, 0.5936, 0.7653], ["O", 0.6676, 0.3595, 0.6545], ["O", 0.0021, 0.7901, 0.8005], ["Tb", 0.2711, 0.0789, 0.859], ["O", 0.6914, 0.5062, 0.6988], ["Tb", 0.3712, 0.3166, 0.9287], ["O", 0.7635, 0.0972, 0.6542], ["O", 0.3632, 0.048, 0.8091], ["O", 0.9256, 0.491, 0.8368], ["O", 0.7043, 0.3845, 0.9589], ["Ti", 0.4893, 0.381, 0.8158], ["O", 0.0729, 0.8502, 0.7419], ["Tb", 0.3125, 0.4582, 0.8607], ["O", 0.8193, 0.8442, 0.6999], ["Ti", 0.4683, 0.0144, 0.908], ["Ti", 0.5085, 0.3367, 0.6822], ["O", 0.5196, 0.9872, 0.958], ["O", 0.0341, 0.0106, 0.6562], ["O", 0.9693, 0.6124, 0.705], ["Ti", 0.9174, 0.3211, 0.839], ["O", 0.1299, 0.7869, 0.6562], ["O", 0.1745, 0.2916, 0.7141], ["O", 0.2405, 0.2307, 0.8891], ["Tb", 0.1126, 0.6813, 0.8245], ["O", 0.2706, 0.6685, 0.8552], ["O", 0.4353, 0.9977, 0.6594], ["Ti", 0.4444, 0.8055, 0.8634], ["O", 0.0466, 0.0438, 0.849], ["O", 0.6458, 0.0726, 0.7793], ["O", 0.6666, 0.8125, 0.6572], ["Ti", 0.9336, 0.4769, 0.7388], ["O", 0.5752, 0.8887, 0.8323], ["Tb", 0.8489, 0.3449, 0.9281], ["O", 0.5724, 0.4053, 0.9063], ["O", 0.841, 0.9018, 0.8118], ["Ti", 0.854, 0.8534, 0.9328], ["O", 0.0185, 0.9284, 0.9104], ["Ti", 0.7504, 0.9859, 0.7896], ["Ti", 0.3653, 0.0115, 0.6942], ["Tb", 0.3385, 0.5161, 0.7028], ["O", 0.7691, 0.2479, 0.8618], ["O", 0.2702, 0.8082, 0.7023], ["O", 0.8308, 0.6714, 0.6578], ["O", 0.7933, 0.7291, 0.7528], ["Ti", 0.174, 0.4578, 0.9397], ["O", 0.5338, 0.4856, 0.8507], ["Ti", 0.9744, 0.8765, 0.7691], ["O", 0.9842, 0.5082, 0.6544], ["O", 0.3196, 0.5964, 0.7467], ["O", 0.2914, 0.6352, 0.6591], ["O", 0.3247, 0.631, 0.9579], ["Tb", 0.5872, 0.1016, 0.826], ["O", 0.9547, 0.1247, 0.6932], ["Tb", 0.0826, 0.1942, 0.8097], ["O", 0.524, 0.5101, 0.9567], ["Ti", 0.6916, 0.019, 0.9417], ["O", 0.813, 0.7008, 0.8514], ["O", 0.7513, 0.3972, 0.7501], ["O", 0.4337, 0.3785, 0.7121], ["O", 0.8346, 0.3311, 0.6992], ["O", 0.3177, 0.4855, 0.9112], ["Tb", 0.7235, 0.4695, 0.8647], ["O", 0.5745, 0.6604, 0.7153], ["Tb", 0.6266, 0.7015, 0.8274], ["O", 0.5178, 0.52, 0.6594], ["Tb", 0.243, 0.7766, 0.7503], ["O", 0.8339, 0.6928, 0.9594], ["O", 0.1945, 0.3321, 0.9609], ["Ti", 0.3255, 0.1014, 0.7748], ["O", 0.7158, 0.6963, 0.9142], ["Ti", 0.7064, 0.8221, 0.7391], ["O", 0.5208, 0.1903, 0.7027], ["O", 0.5076, 0.6871, 0.8725], ["Tb", 0.5059, 0.6781, 0.9252], ["Tb", 0.0143, 0.1428, 0.8903], ["O", 0.6229, 0.5381, 0.7956], ["O", 0.1167, 0.4953, 0.7049], ["Ti", 0.8264, 0.4663, 0.6786], ["Ti", 0.9613, 0.8531, 0.8371], ["O", 0.6735, 0.9771, 0.7142], ["O", 0.0055, 0.9833, 0.9613], ["O", 0.034, 0.336, 0.9132], ["O", 0.4635, 0.8473, 0.9069], ["O", 0.3812, 0.0157, 0.7453], ["Ti", 0.7721, 0.9852, 0.6816], ["O", 0.066, 0.307, 0.8541], ["O", 0.1725, 0.3183, 0.6574], ["O", 0.8633, 0.9924, 0.7584], ["O", 0.9326, 0.2984, 0.7454], ["O", 0.3522, 0.2241, 0.6575], ["Ti", 0.7094, 0.5296, 0.9332], ["Ti", 0.2869, 0.5636, 0.7868], ["O", 0.4457, 0.2876, 0.7739], ["O", 0.0279, 0.4768, 0.9593], ["O", 0.2158, 0.0427, 0.6964], ["O", 0.8376, 0.5199, 0.9087], ["Ti", 0.0114, 0.2985, 0.711], ["Tb", 0.6644, 0.1671, 0.7362], ["O", 0.2961, 0.1409, 0.9611], ["O", 0.2862, 0.7263, 0.7945], ["O", 0.6559, 0.1328, 0.9141]]}, "definitions": "The barrier for holes is the channel's valence edge less the insulator's, and that for electrons is the insulator's conduction edge less the channel's. By our own rule, the glass's valence edge passes over one filled level for every 20 anions, which in oxides usually puts it 0.2 to 0.7 eV under the highest, and with nitrogen can put it further. Its conduction edge passes over up to as many empty levels that are spread over fewer than ten atoms.", "run_times": ["r²SCAN and HSE06 on the channel's crystal in our DFT code (4 atoms): 11 s on 16 vCPUs (Intel Xeon).", "melt, quench and vibrations of the glass with PET-MAD, 6 runs (98 atoms): 2,085 to 2,365 s each on 4 vCPUs (AMD EPYC).", "r²SCAN relaxation of the glass in our DFT code, 6 runs (98 atoms): 110 to 521 s each on 16 vCPUs (AMD EPYC, Intel Xeon).", "levels of the glass in our DFT code, once with HSE06 and twice with dielectric-dependent PBE0, 6 runs (98 atoms): 219 to 518 s each on 16 vCPUs (AMD EPYC, Intel Xeon).", "melt and quench of the insulator on the channel with PET-MAD, 10 runs (289 atoms): 885 to 2,117 s each on 16 vCPUs (AMD EPYC, Intel Xeon).", "r²SCAN relaxation of the stack in our DFT code, 10 runs (379 atoms): 590 to 1,278 s each on 16 vCPUs (AMD EPYC, Intel Xeon)."]}